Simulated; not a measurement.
{"formula": "C16H18OS", "space_group": "P-1", "property": "relaxed structure and formation energy", "method": {"name": "r²SCAN+rVV10", "program": "dft", "known_error": "On molecular and organic crystals with hydrogen in our tests, none with a Hubbard U, it put 14 formation energies 0.1 eV per atom below their measured enthalpies, and made volumes 5% too small, on average. Its competing phases and elements may have used any of our builds. Put on one zero, their energies agreed within 0.13 meV per atom in nine of ten, but about one magnetic run in fifty ended in another state."}, "notes": ["The hull is built from a list of measured and predicted phases of these elements, in the same method. Most of those were relaxed by a learned potential and then loosely by DFT, which in a few left the potential's cell as it was.", "The formation energy leaves out zero-point energy, which matters with so much hydrogen.", "The cohesive energy is relative to free atoms, and not to free molecules.", "An organic compound can lie far above the hull and still keep, since its bonds change only over high barriers.", "The groups are judged by their atoms' distances, and leave out bonds to metals.", "A label such as C1 counts that element's sites, in the structure's order.", "The formation energy is relative to graphite, H₂ molecules, O₂ molecules and orthorhombic S₈.", "Our list of phases has no other structure of this formula, so none was compared.", "In a crystal of molecules, the gap in r²SCAN+rVV10 was typically 35 to 45% narrower than by G₀W₀ in our tests."], "values": {"formation_energy_eV_per_atom": -0.081, "energy_above_hull_meV_per_atom": 151, "cohesive_energy_eV_per_atom": 4.84, "band_gap_eV": 3.94, "gap_is_direct": false, "least_direct_gap_eV": 3.95, "density_g_per_cm3": 1.37, "volume_Å3_per_atom": 8.7, "magnetic_order": "none", "covalent_groups_of_non_metals_per_formula_unit": {"C16H18OS": 1}, "dimensions_of_bonding": 0, "is_polar": false, "nearest_neighbours_Å": {"C–H": 1.08, "C–O": 1.21, "C–C": 1.34, "C–S": 1.78}, "neighbours": {"C1": "2 H at 1.09 Å (111° apart) and 2 C at 1.54 Å (C–C–C 94°)", "C2, C4, C9 and C13": "1 H at 1.08 to 1.09 Å and 2 C at 1.39 to 1.40 Å (C–C–C 121°)", "C3": "3 H (2 at 1.09 and 1 at 1.10 Å) and 1 C at 1.50 Å", "C5 and C8": "3 C at 1.39 to 1.51 Å", "C6, C7, C10 and C11": "1 H at 1.09 to 1.10 Å and 3 C at 1.51 to 1.57 Å", "C12 and C14": "1 H at 1.08 Å and 2 C (1 at 1.34 and 1 at 1.51 Å) (C–C–C 107 to 108°)", "C15": "1 O at 1.21 Å, 1 C at 1.51 Å (O–C–C 125°) and 1 S at 1.78 Å", "C16": "3 H at 1.09 Å and 1 S at 1.80 Å", "H1, H2, H3, H4, H5, H6, H7, H8, H9, H10, H11, H12, H13, H14, H15, H16, H17 and H18": "1 C at 1.08 to 1.10 Å", "O": "1 C at 1.21 Å", "S": "2 C at 1.78 and 1.80 Å (100° apart)"}, "lowest_mixture_of_other_formulas": [{"formula": "CH4", "space_group": "I-43m", "share_of_atoms": 0.556, "formation_energy_eV_per_atom": -0.258, "structure_is_from": "the Materials Project"}, {"formula": "C", "share_of_atoms": 0.333}, {"formula": "H2O", "space_group": "R-3", "share_of_atoms": 0.083, "formation_energy_eV_per_atom": -1.067, "structure_is_from": "the Materials Project"}, {"formula": "S", "share_of_atoms": 0.028}], "energy_above_that_mixture_meV_per_atom": 151}, "structure": {"cell": {"a": 5.56, "b": 9.981, "c": 11.655, "alpha": 82.49, "beta": 86.16, "gamma": 77.99}, "sites": [["C", "2i", 0.0003, 0.2309, 0.042], ["C", "2i", 0.0383, 0.1564, 0.7058], ["C", "2i", 0.0604, 0.2904, 0.5085], ["C", "2i", 0.0539, 0.9397, 0.2159], ["C", "2i", 0.0414, 0.8126, 0.4072], ["C", "2i", 0.1109, 0.3443, 0.0829], ["C", "2i", 0.2268, 0.2639, 0.1971], ["C", "2i", 0.2309, 0.0074, 0.247], ["C", "2i", 0.2189, 0.8801, 0.4388], ["C", "2i", 0.2507, 0.1299, 0.0364], ["C", "2i", 0.3302, 0.1152, 0.1648], ["C", "2i", 0.3206, 0.3507, 0.9939], ["C", "2i", 0.3134, 0.9749, 0.3598], ["C", "2i", 0.403, 0.223, 0.966], ["C", "2i", 0.4094, 0.3314, 0.246], ["C", "2i", 0.4527, 0.4484, 0.6781], ["H", "2i", -0.014, 0.4411, 0.0959], ["H", "2i", 0.0598, 0.3844, 0.5473], ["H", "2i", 0.0135, 0.0388, 0.8709], ["H", "2i", 0.0468, 0.6819, 0.5691], ["H", "2i", 0.0789, 0.737, 0.0429], ["H", "2i", 0.0768, 0.261, 0.2626], ["H", "2i", 0.1341, 0.805, 0.8954], ["H", "2i", 0.1746, 0.2079, 0.7335], ["H", "2i", 0.2515, 0.2493, 0.482], ["H", "2i", 0.2565, 0.0313, 0.0047], ["H", "2i", 0.282, 0.8576, 0.5267], ["H", "2i", 0.2851, 0.4616, 0.7331], ["H", "2i", 0.3995, 0.4404, 0.9652], ["H", "2i", 0.4538, 0.0249, 0.3856], ["H", "2i", 0.4214, 0.515, 0.5965], ["H", "2i", 0.5308, 0.0926, 0.1689], ["H", "2i", 0.4389, 0.8115, 0.09], ["H", "2i", 0.51, 0.3409, 0.6623], ["O", "2i", 0.3917, 0.7278, 0.7181], ["S", "2i", 0.2987, 0.5114, 0.2506]], "relaxed_in": "r²SCAN+rVV10", "before_relaxation": {"source": "a measured one from the Crystallography Open Database", "space_group": "P-1", "cell": {"a": 5.763, "b": 10.153, "c": 12.022, "alpha": 83.37, "beta": 86.46, "gamma": 78.83}, "sites": [["C", "2i", 0.0014, 0.2312, 0.0441], ["C", "2i", 0.0293, 0.1487, 0.7028], ["C", "2i", 0.0341, 0.2808, 0.5133], ["C", "2i", 0.0517, 0.9451, 0.2196], ["C", "2i", 0.059, 0.8206, 0.4026], ["C", "2i", 0.1123, 0.3416, 0.0838], ["C", "2i", 0.2195, 0.2657, 0.1946], ["C", "2i", 0.2258, 0.0123, 0.244], ["C", "2i", 0.2339, 0.8863, 0.4272], ["C", "2i", 0.2392, 0.1313, 0.0399], ["C", "2i", 0.3154, 0.1191, 0.1634], ["C", "2i", 0.3152, 0.3446, 0.9987], ["C", "2i", 0.3171, 0.9795, 0.3499], ["C", "2i", 0.3885, 0.2209, 0.9724], ["C", "2i", 0.3979, 0.3314, 0.2431], ["C", "2i", 0.4597, 0.4503, 0.6858], ["H", "2i", 0.0054, 0.4282, 0.0909], ["H", "2i", 0.0115, 0.3662, 0.5433], ["H", "2i", 0.0127, 0.0365, 0.8508], ["H", "2i", 0.0499, 0.7089, 0.5547], ["H", "2i", 0.0671, 0.7433, 0.0288], ["H", "2i", 0.089, 0.2616, 0.2504], ["H", "2i", 0.113, 0.8003, 0.9018], ["H", "2i", 0.1464, 0.1921, 0.7225], ["H", "2i", 0.1997, 0.2496, 0.4976], ["H", "2i", 0.235, 0.046, 0.0101], ["H", "2i", 0.2978, 0.8675, 0.4977], ["H", "2i", 0.3167, 0.4749, 0.73], ["H", "2i", 0.3771, 0.4202, 0.9701], ["H", "2i", 0.4368, 0.0212, 0.3692], ["H", "2i", 0.4431, 0.4978, 0.6121], ["H", "2i", 0.4887, 0.1018, 0.1637], ["H", "2i", 0.4891, 0.8066, 0.0788], ["H", "2i", 0.4896, 0.3548, 0.6805], ["O", "2i", 0.4129, 0.7265, 0.7235], ["S", "2i", 0.2988, 0.5064, 0.2495]]}}, "measured": ["Measured at 293 K: a = 5.763 Å, b = 10.153 Å, c = 12.022 Å, α = 83.37°, β = 86.46° and γ = 78.83° (Zukerman-Schpector et al., Acta Crystallographica C, 1999; COD 2008572). The relaxed volume is 8.5% smaller. In the measured cell, the relaxed fractional coordinates put every atom but H within 0.20 Å of its measured place, and every H within 0.38 Å. A measured place of H is often rough, above all where it was found with X-rays, which hardly see H and put it too near the atom that it is bonded to."], "notes_on_the_results": {"notes": ["DFT reaches this structure both by itself and after a learned potential has taken the relaxation's first steps. No distortion of lower symmetry was looked for, except any that an order of spins or orbitals brings, so the crystal may be unstable against one.", "Its volume ends 9% smaller than in the measured structure from which it began. The calculation leaves out thermal and zero-point expansion.", "The strongest bonds, judged by their lengths, form separate C₁₆H₁₈OS groups, and the shortest contact between those is H–H at 2.06 Å. Between atoms other than H it is C–C at 3.42 Å.", "No moments survive from a start with parallel spins.", "The band gap is indirect, from the zone-boundary point k = (0.5, 0.5, 0.5) to the zone-boundary point k = (0.5, 0.5, 0). At their nearest, the two edges' k-points lie 0.27 Å⁻¹ apart. The least direct gap lies at the zone-boundary point k = (0.5, 0.5, 0.5). Here k is in the reciprocal axes of the conventional cell."]}, "run_times": {"relaxation_and_ground_state": ["The learned potential PET-MAD, first guess at the structure, which DFT may not use (72 atoms): 57 s on 4 vCPUs (AMD EPYC).", "r²SCAN+rVV10 single point, 2 runs (72 atoms, 16 k-points, spin-polarised): 22 to 24 s each on 16 vCPUs (Intel Xeon).", "r²SCAN+rVV10 relaxation, 3 runs (72 atoms): from 44 s (12 k-points, 14 steps) to 50 s (16 k-points, 14 steps) on 16 vCPUs (Intel Xeon), summing to 2.3 min.", "r²SCAN+rVV10 single point with band energies, 2 runs (72 atoms, 16 k-points): 25 s (bands at 30 k-points) and 43 s (bands at 81 k-points) on 16 vCPUs (Intel Xeon).", "Together these used 71 vCPU-minutes."]}}